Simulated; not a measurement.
{"material": "amorphous Ga₀.₆Al₀.₄O₁.₅ on 4H-SiC", "family": "amorphous insulators on GaN and silicon carbide", "design": {"channel": "4H-SiC", "host": "Ga", "guest": "Al", "share": 0.4, "nitrogen": 0}, "what": "band alignment of amorphous Ga₀.₆Al₀.₄O₁.₅ on 4H-SiC(0001)", "method": "The line-up is the mean of 10 stacks in r²SCAN, and the insulator's edges are the median of 6 vibrating cells in dielectric-dependent PBE0. All were quenched with the learned potential PET-MAD. The channel's edges are HSE06's, with spin–orbit coupling. The code is our DFT code, but for the channel's lattice and spin–orbit shift and the permittivity, which are VASP's. The interfaces are abrupt, with no interlayer. A stack has a gap if r²SCAN gives it over 0.3 eV at its one k-point. The others are averaged in, and the barriers are unsound if they are the majority. The optical permittivity is from r²SCAN in VASP.", "check_against_measurements": {"summary": "Barriers for holes were compared with 18 photoemission values from three groups, mostly of simple oxides on GaN. A change of insulator within one group's values was 0.63 eV off, against 1.03 eV for predicting no change, but among the metal oxides alone it was hardly better than predicting no change. Barriers for electrons failed the same check (1.6 eV off, no better than no change), and oxynitrides, the interface's own dipole and the other properties are unchecked.", "properties": {"barrier for holes": {"bar": "missed, with an error in a change of 0.63 eV, where 0.5 was allowed and predicting no change gives 1.03", "least_change_taken_as_resolved": "0.65 eV"}}, "failed": {"barrier for electrons": "an error in a change of 1.63 eV, against a bar of 0.50 and 1.60 for predicting no change"}}, "known_limit": "Against 12 measured cases on GaN and SiC, ten of this method's conduction edges were within about 0.8 eV, as often high as low. MgO's was about 3 eV too low, and that of an oxide of Al and Ti 1.5 eV too high. So a change in the barrier for electrons between insulators was no better than predicting none.", "caveats": ["By our own rule, a cell is partly crystallised if its cations' strongest Bragg peak is over half a perfect crystal's. Glassy ones have 0.15 to 0.4 of it, and some lie between.", "The hybrid's gaps of these glasses can miss those of real films by about 2 eV either way. Silica's is 9.9 eV against a measured 8.9 (Afanas'ev and Stesmans, 2000), and MgO's barriers on GaN are 2.3 eV for holes and 0.1 for electrons, against a measured 1.2 and 2.8 (Supardan and colleagues, 2019)."], "percent_of_stacks_with_a_gap": 100.0, "channel_gap_ev": 3.137, "values": {"electron_barrier_ev": -0.475, "hole_barrier_ev": 2.721, "insulator_gap_ev": 5.384, "density_g_cm3": 4.226, "optical_permittivity": 3.096}, "standard_errors_of_sampling": {"electron_barrier_ev": 0.105, "hole_barrier_ev": 0.126, "insulator_gap_ev": 0.097, "density_g_cm3": 0.053, "optical_permittivity": 0.029}, "partly_crystallised_but_counted_with_the_rest": {"stacks": "0 of 10", "cells_of_the_glass": "0 of 6"}, "definitions": "The barrier for holes is the channel's valence edge less the insulator's, and that for electrons is the insulator's conduction edge less the channel's. By our own rule, the glass's valence edge passes over one filled level for every 20 anions, which in oxides usually puts it 0.2 to 0.7 eV under the highest, and with nitrogen can put it further. Its conduction edge passes over up to as many empty levels that are spread over fewer than ten atoms.", "run_times": ["r²SCAN and HSE06 on the channel's crystal in our DFT code (8 atoms): 8 s on 16 vCPUs (Intel Xeon).", "melt, quench and vibrations of the glass with PET-MAD, 6 runs (125 atoms): 1,431 to 3,516 s each on 4 vCPUs (AMD EPYC, Intel Xeon).", "r²SCAN relaxation of the glass in our DFT code, 6 runs (125 atoms): 185 to 654 s each on 16 vCPUs (AMD EPYC, Intel Xeon).", "levels of the glass in our DFT code, once with HSE06 and twice with dielectric-dependent PBE0, 6 runs (125 atoms): 289 to 630 s each on 16 vCPUs (AMD EPYC, Intel Xeon).", "melt and quench of the insulator on the channel with PET-MAD, 10 runs (295 atoms): 761 to 2,225 s each on 16 vCPUs (AMD EPYC, Intel Xeon).", "r²SCAN relaxation of the stack in our DFT code, 10 runs (391 atoms): 231 to 528 s each on 16 vCPUs (Intel Xeon)."]}